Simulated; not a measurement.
{"property": "capture of carriers at a defect's level", "host": "monoclinic HfO₂", "formula": "HfO2", "space_group": "P2_1/c", "defect": "C on a site of O next to Ti on a site of Hf", "symbol": "C_O–Ti_Hf", "level": "(-2/-3)", "lies_on": "site 1 of O's 2 kinds (4 Hf at a mean 2.20 Å in the crystal)", "series": ["Capture at the levels of C_O–Ti_Hf in monoclinic HfO₂", "Capture at the (-2/-3) level of C_O in monoclinic HfO₂, alone and with a neighbouring defect", "Capture at the (-2/-3) level of Ti_Hf in monoclinic HfO₂, alone and with a neighbouring defect"], "method": "Every value is calculated by DFT, and not measured, in our plane-wave PAW DFT code. Each is under its method's name: the screened hybrid HSE06; DD-r²SCAN, which is r²SCAN with a share of 1/ε∞ = 0.22 of unscreened exact exchange; the middle-range hybrid HISS; or plain r²SCAN, whose gap is too narrow. The cell has 144 sites, on r²SCAN's lattice, with one mean-value k-point and smooth cutoffs centred on 510 eV (HSE06 and HISS) and 540 eV (DD-r²SCAN and r²SCAN). Each charge's start came from a search of many sites, shapes and spins in r²SCAN and HSE06, on an earlier build. HSE06 relaxed those starts. To find two states that a downhill path joins, one charge's structure is then given the other charge and relaxed. Each method relaxed both states at those spins, and followed each along the line through the minima, with closed shells kept unpolarised. Lower electronic states were searched for at both minima's structures, and not at the other points. The points take a looser SCF tolerance than the default, which moved a test's energy by under 0.2 meV. Where the carrier leaves its orbital on the defect, the difference of the two curves is extended as a straight line. Levels have Kumagai and Oba's correction (Phys. Rev. B 89, 195205), and count from that method's own band edges. The ions beyond the cell are added, as a second vibration that a point charge displaces, to the relaxation energies, Huang–Rhys factors, light, barriers and cross-sections. Cross-sections follow Alkauskas, Yan and Van de Walle (Phys. Rev. B 90, 075202), on each method's anharmonic curves. All take HSE06's electron–phonon coupling with the bands within 26 meV of the edge, uncorrected for the cell's charge, and a point charge's Sommerfeld factor at HSE06's harmonic mean mass. That analysis is by our own code. There is no spin–orbit coupling, dispersion term, vibrational entropy or narrowing of the gap by vibrations.", "lab_check": {"result": "This kind missed most of the marks that were set before it was compared with measurements. Only its levels passed. The figures are HSE06's, mostly for Si, Ge and GaN, and no gate oxide or silicon nitride was checked.", "levels": "Passed in HSE06 and DD-r²SCAN, and missed in the other two. 55 of 57 were found, and missed by 0.13 eV on average (10% of the gap), and by up to 0.67. DD-r²SCAN's missed by 0.13, HISS's by 0.18 and r²SCAN's by 0.28. Differences within a host missed by 0.14 eV, which is 90% of their mean size, though those over 0.2 eV had the right sign in 93% of pairs. The only three in oxides (Ga₂O₃ and ZnO) were all about 0.4 eV too shallow (34 to 71% of their depth). HSE06's gaps of GaN and AlN are 8% too narrow, and the other hybrids' 5 to 16% too wide. Oxides' gaps may be further off.", "relaxation_energies": "Missed. 20 were too large by 0.17 eV on average (53% of the measured mean), as an offset and not a factor, and the other hybrids' were larger still. In GaN about 0.07 eV of that comes from how the measured ones are defined. Changes within a host were good to 28%, and those over 0.1 eV had the right sign in 96% of pairs. Ten phonon energies were 37% too low, largely as they leave out the ions beyond the cell.", "light": "Missed. All 16 energies were too low, by 0.45 eV on average (17%; DD-r²SCAN's missed by 12% and HISS's by 11%) and by up to 1.3 in ZnO, though changes over 0.2 eV within a host all had the right sign. Ten widths in GaN were within 11% on average, but their order was unreliable.", "cross_sections": "Missed badly. 30 of 44 got a value. The 16 that release under three times their relaxation energy were off by a median factor of 10, and by up to 10⁵. The other 14 were off by a median factor of about 6,000, and by up to 10¹⁰ or more, nearly all too low, as were all 7 at attractive centres.", "barriers": "Missed. The cross-sections' own had a value for only 11, which missed by 0.02 eV on average, or as much as their size. Of the 16 classical barriers on the curves, 8 were under 0.1 eV, and the rest were 0.12 to 2.3 eV. So a high barrier or a small cross-section here doesn't show that the real capture is slow."}, "known_error": "A random sample, of 69 levels of 25 defects, was repeated in HSE06 in a cell about twice as large, at one k-point. In gaps over 2 eV the levels moved by 0.3% of the gap on average, the relaxation energies by 1.5% of their mean and the barriers by 5% of theirs. In narrower gaps those were 1.3%, 7% and 27%, the last mostly in a few cases. Cross-sections typically moved under twofold, but at worst by over 10⁵ (in Ge). By the later, fuller set of those repeats, about one in nine distances between the minima, and one in seven Huang–Rhys factors, moved by 10% or more. Searching 26 crossings in all coordinates changed their barriers by about 20% of their mean, and lowered 5 by over 0.1 eV. In a small cell, VASP's HSE06 repeated 172 sums of the two relaxation energies to 0.3% of their mean in the wider gaps, and to 0.5% in the narrower. In one more it ended in another electronic state, and was 55% higher. A barrier that rests on an extended curve is rough. Searching 61 defects again, with three times the random moves, found a lower state at 7 of their 183 stable charges (4%).", "definitions": "Q is the mass-weighted distance along the straight line from the higher charge's minimum (x = 0) to the lower's (x = 1). A charge's relaxation energy is its energy at the other's structure above its own minimum. Its phonon energy is from the cell's curvature along Q about that minimum, and its Huang–Rhys factor counts the phonons in its relaxation. A barrier on the curves is the least classical energy at which the two states meet, with the carrier at its band's edge. Tunnelling or a crossing off the line can make a real activation energy far lower, and a repulsive centre's field adds to it. Marcus's is (released − λ)²/4λ, for the mean relaxation energy λ, where the two are within twofold. A capture is inverted if it releases more than the final charge's relaxation energy. Light's energies are vertical ones, between the level and that band's edge. They're given where they lie in the gap and both charges keep the carrier on the defect, and don't show that it glows. A width is at half height, for a Gaussian. It takes one vibration along the line for all those in the cell, and so is narrower than they would give wherever soft and stiff ones both take part. A cross-section is for direct capture by many phonons alone, into one final structure, and is the coefficient over √(3kT/m), with the density-of-states mass. It leaves out capture through excited or hydrogen-like states, other vibrations, Auger capture and light, so a real one can be far larger. The carrier is taken to be in its band, though many oxides trap holes by themselves. A host's atom between the sites, with an empty site beside it, has sometimes just swung aside by about 1 Å, with its bonds whole. A small v is a vacancy.", "notes_with_values_in_HSE06_unless_they_name_another_method": ["In this host HSE06 traps a hole with no defect, about 0.11 eV from its band's edge. So a defect binds one only by as much as its level is deeper than that.", "Some of these results are doubtful; see the notes after them."], "band_gap_eV": {"HSE06": 5.72, "DD-r²SCAN": 6.58, "HISS": 6.58, "r²SCAN": 4.59}, "level_above_valence_band_eV": {"HSE06": 5.02, "DD-r²SCAN": 5.36, "HISS": 5.33, "r²SCAN": 4.48}, "distance_between_the_minima_u½Å": {"HSE06": 1.59, "DD-r²SCAN": 1.62, "HISS": 1.71, "r²SCAN": 1.4}, "longest_move_of_an_atom_Å": {"HSE06": 0.1, "DD-r²SCAN": 0.1, "HISS": 0.1, "r²SCAN": 0.1}, "part_of_each_relaxation_energy_from_ions_beyond_the_cell_eV": 0.28, "states": [{"charge": -2, "net_spin_μB": 0, "structure_in_HSE06": "One C lies on a 4-fold site of O, with 1 Ti at 1.88 Å, 3 Hf at 2.17 to 2.23 Å and 5 O at 2.67 to 2.82 Å. One Ti lies on a 7-fold site of Hf, with 1 C at 1.88 Å and 6 O at 1.98 to 2.46 Å. Those two atoms are 1.88 Å apart.", "relaxation_energy_eV": {"HSE06": 0.95, "DD-r²SCAN": 0.99, "HISS": 1.07, "r²SCAN": 0.8}, "phonon_energy_meV": {"HSE06": 49, "DD-r²SCAN": 49, "HISS": 50, "r²SCAN": 48}, "Huang_Rhys_factor": {"HSE06": 17.0, "DD-r²SCAN": 18.0, "HISS": 19.0, "r²SCAN": 14.0}}, {"charge": -3, "net_spin_μB": 1, "structure_in_HSE06": "One C lies on a 4-fold site of O, with 1 Ti at 2.03 Å, 3 Hf at 2.11 to 2.16 Å and 2 O at 2.66 to 2.74 Å. One Ti lies on a 7-fold site of Hf, with 1 C at 2.03 Å and 6 O at 2.07 to 2.57 Å. Those two atoms are 2.03 Å apart.", "relaxation_is_a_rough_one_from_an_extended_curve_in": "r²SCAN", "relaxation_energy_eV": {"HSE06": 0.93, "DD-r²SCAN": 0.98, "HISS": 1.08, "r²SCAN": 0.7}, "phonon_energy_meV": {"HSE06": 46, "DD-r²SCAN": 46, "HISS": 46, "r²SCAN": 44}, "Huang_Rhys_factor": {"HSE06": 18.0, "DD-r²SCAN": 19.0, "HISS": 21.0, "r²SCAN": 13.0}}], "electron_capture": {"reaction": "C_O–Ti_Hf(-2) + e⁻ → C_O–Ti_Hf(-3)", "centre": "repulsive", "energy_released_eV": {"HSE06": 0.7, "DD-r²SCAN": 1.22, "HISS": 1.25, "r²SCAN": 0.1}, "barrier_on_the_curves_eV": {"HSE06": 0.02, "DD-r²SCAN": 0.02, "HISS": 0.01}, "Marcus's_barrier_eV": {"HSE06": 0.02, "DD-r²SCAN": 0.01, "HISS": 0.01, "r²SCAN": 0.14}, "emitted_light_eV": {"DD-r²SCAN": 0.24, "HISS": 0.17}, "absorbed_light_that_frees_the_carrier_eV": {"HSE06": 1.65, "DD-r²SCAN": 2.21, "HISS": 2.31, "r²SCAN": 0.9}, "direct_multiphonon_cross_section_at_300_K_cm²": {"HSE06": 1.4e-18, "DD-r²SCAN": 1.9e-18, "HISS": 2.3e-18, "r²SCAN": 1.1e-20}, "its_range_among_the_hybrids_in_decades": 0.2, "in_HSE06": {"coupling_eV_per_u½Å": 0.047, "coupling_taken_at": "C_O–Ti_Hf(-3)", "Sommerfeld_factor_at_300_K": 0.00016, "coefficient_at_300_K_cm³_per_s": 1.3e-11, "cross_section_cm²": {"150 K": 1e-19, "450 K": 4.3e-18}, "its_activation_energy_near_300_K_eV": 0.08}}, "hole_capture": {"reaction": "C_O–Ti_Hf(-3) + h⁺ → C_O–Ti_Hf(-2)", "centre": "attractive", "energy_released_eV": {"HSE06": 5.02, "DD-r²SCAN": 5.36, "HISS": 5.33, "r²SCAN": 4.48}, "barrier_on_the_curves_eV": {"HSE06": "over 2.5", "DD-r²SCAN": "over 2.5", "HISS": "over 2.5", "r²SCAN": "over 2.5"}, "Marcus's_barrier_eV": {"HSE06": "over 2.5", "DD-r²SCAN": "over 2.5", "HISS": "over 2.5", "r²SCAN": "over 2.5"}, "emitted_light_eV": {"HSE06": 4.07, "DD-r²SCAN": 4.37, "HISS": 4.26, "r²SCAN": 3.68}, "its_width_at_0_K_eV": {"HSE06": 0.54, "DD-r²SCAN": 0.55, "HISS": 0.57, "r²SCAN": 0.52}, "absorbed_light_that_frees_the_carrier_eV": {"DD-r²SCAN": 6.34, "HISS": 6.4}, "doubts_on_the_cross_section": "In HSE06 the capture releases over three times its relaxation energy, where one vibration gives far too little, and other routes usually take over. An attractive centre often captures much faster through its hydrogen-like states.", "direct_multiphonon_cross_section_at_300_K_cm²": {"HSE06": "under 1e-24", "DD-r²SCAN": "under 1e-24", "HISS": "under 1e-24", "r²SCAN": "under 1e-24"}, "in_HSE06": {"coupling_eV_per_u½Å": 0.0073, "coupling_taken_at": "C_O–Ti_Hf(-2)", "Sommerfeld_factor_at_300_K": 45.0}}, "agreement_between_methods": {"the_level_lies": {"in the gap's upper half": "HSE06, DD-r²SCAN, HISS and r²SCAN"}, "the_lower_barrier_on_the_curves_is": {"the electron's": "HSE06, DD-r²SCAN, HISS and r²SCAN"}, "the_electron's_capture_is": {"not inverted": "HSE06 and r²SCAN", "inverted": "DD-r²SCAN and HISS"}, "the_hole's_capture_is": {"inverted": "HSE06, DD-r²SCAN, HISS and r²SCAN"}, "range_of_λ_among_the_hybrids_as_percent_of_its_mean": 13}, "atoms_in_HSE06": {"orbital_that_takes_the_carrier": "By Löwdin's projections at x = 0.5 and one k-point, which can make like atoms differ, it has 83% on Ti1 (mostly d), and 1% on the half of the atoms that is furthest from the defect.", "bonds_and_near_distances_that_change_most_Å_from_-2_to_-3": ["C1–Ti1 1.881 → 2.034", "O6–Ti1 2.460 → 2.566", "O5–Ti1 2.277 → 2.171", "Hf3–C1 2.226 → 2.128", "O2–Ti1 2.026 → 2.115", "O1–Ti1 1.984 → 2.066"], "columns": "atom | place at x = 0, in Å from the defect's middle | move to x = 1, in Å | moments at x = 0 and 1, in μB | Bader charges likewise", "nearest_atoms": ["C1 | -0.28 -0.62 -0.65 | -0.05 -0.05 -0.06 | 0.00 -0.01 | -1.79 -1.94", "Ti1 | 0.28 0.62 0.65 | -0.01 0.01 0.09 | 0.00 0.88 | 2.18 1.96", "O1 | 1.98 -0.34 1.00 | 0.08 -0.03 0.02 | 0.00 0.02 | -1.33 -1.35", "O2 | 1.41 2.16 -0.02 | 0.01 0.07 -0.01 | 0.00 0.02 | -1.35 -1.36", "Hf1 | -1.87 -1.78 0.27 | 0.01 0.01 -0.03 | 0.00 0.00 | 2.64 2.60", "O3 | -1.27 1.81 1.66 | -0.06 0.06 0.06 | 0.00 0.01 | -1.41 -1.42", "Hf2 | -1.46 0.31 -2.28 | 0.01 -0.02 0.01 | 0.00 0.00 | 2.65 2.62", "Hf3 | 0.67 -2.22 -1.87 | -0.02 0.04 0.03 | 0.00 0.00 | 2.67 2.62", "O4 | -0.81 -0.81 1.97 | -0.04 -0.03 0.03 | 0.00 0.01 | -1.39 -1.39", "O5 | 1.03 1.38 2.66 | -0.01 -0.01 -0.02 | 0.00 0.00 | -1.34 -1.36", "O6 | -0.96 1.94 -1.01 | -0.03 0.03 -0.03 | 0.00 0.01 | -1.39 -1.39", "O7 | -2.73 -1.17 -1.61 | -0.06 0.03 0.00 | 0.00 0.00 | -1.36 -1.36", "O8 | 0.08 -0.82 -3.38 | 0.01 0.00 -0.04 | 0.00 0.00 | -1.41 -1.41"]}, "curves_in_HSE06": {"columns": "x | Q in u½Å | the cell's energy in eV above its own minimum, of C_O–Ti_Hf(-2) | of C_O–Ti_Hf(-3). Brackets mark a point that the curve leaves out, as one charge's electrons are changing their state there or before it, and a dash one that wasn't obtained.", "points": ["-1.75 | -2.77 | 2.621 | –", "-1.31 | -2.08 | 1.418 | –", "-0.89 | -1.40 | 0.617 | –", "-0.45 | -0.71 | 0.151 | (1.317)", "0.00 | 0.00 | 0.000 | 0.648", "0.25 | 0.40 | 0.044 | 0.362", "0.50 | 0.79 | 0.172 | 0.159", "0.75 | 1.19 | 0.380 | 0.039", "1.00 | 1.59 | 0.662 | 0.000", "1.47 | 2.33 | 1.381 | 0.135", "1.99 | 3.16 | 2.451 | 0.593", "2.54 | 4.02 | 3.842 | 1.394", "3.11 | 4.94 | 5.613 | 2.597"]}, "host_crystal": {"primitive_cell_Å": ["5.1136 0.0000 -0.0068", "0.0000 5.1816 0.0000", "-0.8647 0.0000 5.2237"], "supercell_matrix": [[-1, 2, -1], [1, 2, 1], [2, -1, -1]], "nearest_image_Å": 12.4, "means_over_directions_in_r²SCAN": {"optical_permittivity": 4.55, "static_permittivity": 17.6, "mean_longitudinal_optical_phonon_meV": 83}, "masses_of_one_band_and_valley_in_HSE06": {"electron": {"density_of_states": 1.6, "harmonic_mean": 1.3}, "hole": {"density_of_states": 3.1, "harmonic_mean": 2.7}}}, "notes_on_the_results": {"notes_with_values_in_HSE06_unless_they_name_another_method": ["In the search for starts this pair at -3 lay above its separated parts at every Fermi level, so there it isn't bound, and would last only while they can't move."]}, "run_times": ["HSE06 relaxation and search for lower electronic states in our DFT code, 3 runs (144 atoms): 38 to 52 s each on one H100.", "HSE06 in our DFT code: both charges' relaxations, the points of both curves, and the searches for lower electronic states (144 atoms): 336 s on one H100.", "HSE06 relaxation of the perfect supercell, and band edges in the primitive cell, in our DFT code (144 atoms): 19 s on one H200.", "HSE06 electron–phonon couplings with the band edges in our DFT code (144 atoms): 194 s on one H100.", "DD-r²SCAN in our DFT code: both charges' relaxations, the points of both curves, and the searches for lower electronic states (144 atoms): 434 s on one H100.", "DD-r²SCAN relaxation of the perfect supercell, and band edges in the primitive cell, in our DFT code (144 atoms): 17 s on one H200.", "HISS in our DFT code: both charges' relaxations, the points of both curves, and the searches for lower electronic states (144 atoms): 352 s on one H100.", "HISS relaxation of the perfect supercell, and band edges in the primitive cell, in our DFT code (144 atoms): 49 s on one H200.", "r²SCAN in our DFT code: both charges' relaxations, the points of both curves, and the searches for lower electronic states (144 atoms): 2,463 s on 32 vCPUs (Intel Xeon Platinum 8259CL).", "r²SCAN relaxation of the perfect supercell, and band edges in the primitive cell, in our DFT code (144 atoms): 20 s on 32 vCPUs (AMD EPYC)."]}